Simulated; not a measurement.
{"formula": "Sr2Cu3O5", "space_group": "Cmmm", "property": "pair of antisites", "of": {"defect": "Cu and Sr on each other's sites", "ends_as": "another defect, in which an exchanged atom lies far from the site that it was given", "charge": 0}, "method": {"name": "r²SCAN supercell, relaxed in a fixed cell", "program": "dft", "known_error": "It wasn't checked against measurement; in seven tests a larger cell changed it by up to 0.34 eV, and may change it by more where the two atoms aren't neighbours or leave their sites."}, "notes": ["Two nearby atoms of unlike elements, from among Cu and Sr, were exchanged in an antiferromagnetic supercell of 80 atoms that repeats every 10.5 Å, and all atoms were relaxed in the fixed cell.", "Only the neutral defect was calculated, though in a crystal with a gap a charged one may cost less.", "An element's sites are numbered in the order in which the structure lists them.", "The remaining notes are on the crystal's structure and ground state.", "r²SCAN can choose the wrong magnetic order, or give one to a crystal that really has none."], "caution": "Some of these results are doubtful; see the notes after them.", "values": {"energy_to_exchange_two_nearby_atoms_eV": 2.48}, "structure": {"cell": {"a": 3.916, "b": 19.346, "c": 3.473}, "sites": [["Sr", "4i", 0, 0.1017, 0], ["Cu", "2c", 0.5, 0, 0.5], ["Cu", "4j", 0, 0.3009, 0.5], ["O", "2d", 0, 0, 0.5], ["O", "4j", 0, 0.203, 0.5], ["O", "4j", 0, 0.3998, 0.5]], "relaxed_in": "r²SCAN", "starting_structure": "a calculated one from the Materials Project"}, "ground_state": {"method": "r²SCAN", "program": "dft", "energy_above_hull_meV_per_atom": 7, "magnetic_order": "antiferromagnetic"}, "notes_on_the_results": {"notes": ["The cheapest pair is Cu2–Sr (3.22 Å), whose exchange takes 2.48 eV.", "The exchanged Sr ends 1.2 Å and the exchanged Cu ends 1.0 Å from the site that it was given, so the energy is that of what the swap turns into, and not of a plain pair of antisites. The distances that shorten by 0.4 Å or more, to under 3.6 Å, are 1 Cu–Sr from 3.47 to 2.74 Å, 2 Cu–Cu from 3.27 to 2.50 Å, 4 Cu–O from 2.62 to 2.01 Å, 2 Cu–Sr from 3.93 to 3.34 Å, 1 O–Sr from 3.99 to 2.77 Å, 1 Cu–Sr from 4.44 to 3.49 Å and 6 more, which may include new bonds. Besides, 1 Cu and 1 Sr move by 1.0 to 1.2 Å.", "The exchanged atoms' moments: Cu +0.6 μB, against +0.5 on its own site. Each is counted in a sphere whose size follows the atom's shortest bond, so part of a change can come from that. The crystal's gap in r²SCAN is 0.60 eV, and the swap leaves no level deep in it, and no free electrons or holes.", "A learned potential (PET-OMat) gave DFT its first guess. It also pushed the atoms around this pair to look for other minima, and the lowest that it reached in that way led DFT to a higher form. Also relaxed: Cu2–Sr (3.22 Å) from a pushed guess, 0.21 eV higher. A further pair was relaxed only with that potential, which puts Cu1–Sr (3.27 Å) higher, though it can misrank them.", "The remaining notes are on the crystal's structure and ground state.", "Learned potentials relaxed some other structures of this formula and put them higher, and DFT didn't calculate them, so one may still be lower.", "Without a U, the gap in r²SCAN of a compound with moments on an open d shell can be several times too narrow."]}, "run_times": {"this_property": ["The learned potential PET-OMat, relaxations of a supercell with an antisite pair (80 atoms, 2 defect positions): 78 s on 16 vCPUs (AMD EPYC).", "r²SCAN relaxation in a fixed cell, 3 runs (80 atoms, 12 k-points, spin-polarised): from 2.1 min (4 steps) to 2.6 min (5 steps) on 16 vCPUs (AMD EPYC), summing to 7.0 min.", "r²SCAN single point, 4 runs (spin-polarised): from 14 s (20 atoms, 144 k-points) to 3.8 min (80 atoms, 36 k-points) on 16 vCPUs (AMD EPYC), summing to 7.2 min.", "r²SCAN single point (20 atoms, 48 k-points, spin-polarised): 25 s on 4 vCPUs (Intel Xeon).", "Together these used 4.2 vCPU-hours.", "Its runs, timed or not, include those on the perfect crystal."]}}